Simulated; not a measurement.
{"title": "Co-reactant's ligand exchange, on β-Si₃N₄(0001) with 6.0 NH₂ and 6.0 NH per nm²: first WF₆ binds at N–H and loses F as HF; and in this step N₂H₄ replaces the grafted group's F with NHNH₂, releasing HF", "sort": "co-reactant's ligand exchange", "process": "Steps of this sort occur in a co-reactant's half-cycle of atomic layer deposition. These molecules and this surface are one of many combinations that were calculated for comparison, and need not be a working process.", "equation": "N–WF₅* + N₂H₄ → N–WF₄(NHNH₂)* + HF", "notation": "A star marks what is bound to the surface. The atoms before a grafted atom count the surface's hydrogens that its ligands have taken, and it may be bonded to more.", "surface": "β-Si₃N₄(0001) with 6.0 NH₂ and 6.0 NH per nm², carrying the product of N–H* + WF₆ → N–WF₅* + HF. Its W atom is bonded to one N of the face's own. Beyond those equations, a proton has moved between the face's own groups, making an NH₂ bonded to two Si", "molecules": ["WF₆, tungsten hexafluoride", "N₂H₄, hydrazine", "HF, hydrogen fluoride"], "series": [{"series": "on several surfaces: first WF₆ binds at X–H and loses F as HF; and in this step N₂H₄ replaces the grafted group's F with NHNH₂, releasing HF", "what_changes": "the surface", "here": "β-Si₃N₄(0001) with 6.0 NH₂ and 6.0 NH per nm²"}, {"series": "on β-Si₃N₄(0001) with 6.0 NH₂ and 6.0 NH per nm²: first MF₆ binds at N–H and loses F as HF; and in this step N₂H₄ replaces the grafted group's F with NHNH₂, releasing HF", "what_changes": "the central atom M", "here": "W"}, {"series": "on β-Si₃N₄(0001) with 6.0 NH₂ and 6.0 NH per nm²: first WF₆ binds at N–H and loses F as HF; and in this step HY replaces the grafted group's F with Y, releasing HF", "what_changes": "the molecule HY", "here": "N₂H₄"}], "method": {"slab": "The slab was cut from the bulk crystal, with five atomic planes. Its lowest layers are held at the bulk's places, and their cut bonds are capped with H. Its top was annealed with the learned potential PET-MAD-S 1.6, and r²SCAN+rVV10 then chose among several forms. The cell has r²SCAN+rVV10's own lattice constants. The crystal's own narrow channels run straight through the slab, to its held back. For this record DFT relaxed all but the 60 held atoms of the slab's 164 (WSi₄₅N₆₉H₄₄F₅), in a periodic cell of 13.16 by 13.16 Å at 120° (1.50 nm²) that is 25 Å high. Any DFT that went into making the slab beforehand, as for its lattice constants, was done in our DFT code, another plane-wave PAW code.", "dft": "Plane-wave PAW DFT in VASP 6.6.1, with a cutoff of 500 eV, the Γ point alone, Gaussian smearing of 0.01 eV and a dipole correction. Each gas is one molecule in a box, at the same cutoff. The PAW datasets are VASP's F_GW_new, H_GW, N_GW_new, Si and W_sv_GW, whose projectors are applied in real space on slabs. Structures were converged on r²SCAN+rVV10's own forces, to 0.03 eV/Å unless a doubt says otherwise, by our optimiser, in which a learned potential only chooses the next point. Each energy is then a single point from a fresh start, with its total moment held at a whole number. Where a closed shell on a slab had orbitals that polarise easily, or a narrow gap, a start with opposed moments was tried too, and a triplet if that won, if the gap was narrow or, in r²SCAN+rVV10, if one atom had filled and empty levels close together. A molecule with a small gap was tried at other total moments. Other methods began from r²SCAN+rVV10's moments, and on a slab kept an open shell's total. The lowest state is given, and that search can miss a lower one. The values in HSE06-D3(BJ), rev-vdW-DF2 and RPBE are such single points on r²SCAN+rVV10's structures, and not those methods' own minima or saddles. RPBE has no dispersion term, so can put a state that dispersion binds, as it does a large adsorbed molecule, far too high. Short launches in RPBE start each run, seed its spins, and print the charges of r²SCAN+rVV10's orbitals, which they then hold still. Their energies and forces, of which VASP can warn, aren't used.", "search": "Paths were searched with the potential PET-MAD (PET-MAD-S 1.6, learned from r²SCAN without spin), with D3(BJ) added. From 16 choices of reacting atoms it relaxed 224 poses with the bonds half made, tried to climb from 32 of them to saddles, and drove the bonds from 20 other starts, and found 29 paths, repeats included. The choices were of these sorts: at the grafted W, with the molecule's hydrogen going straight to the F; at the grafted W, with the proton brought to an NH bonded to two Si; at the grafted W, with the proton brought to an NH₂ bonded to one Si. A second learned potential made 187 further searches for saddles and relaxed 200 poses of the adsorbed gas. 8 of the lowest paths were then tried in DFT. The record gives one that runs downhill from the gas if there is one, and otherwise the lowest, preferring those without side reactions. Each saddle has a negative curvature in DFT, and was followed down on both sides. A lower path, or another reaction altogether, may exist. Any barrier between the gas and the path's start wasn't searched for in DFT.", "zero_point_terms": "They are harmonic, from the vibrations of 13 atoms at and around the reacting bonds, with all the others held. Each is for r²SCAN+rVV10's own states, and needn't suit a method whose value is between others. DFT's are from central differences of 0.03 Å, which soften the turning of an X–H, so that a free H₂'s or HF's reads up to about 200i cm⁻¹. "}, "known_errors": ["This sort of step missed our check against measurements. Against 4 measured apparent activation energies, of silanes with silica's OH and of water with Al–CH₃, with zero-point terms added, r²SCAN+rVV10 was off by 0.27 eV on average (31% of their mean size), and too low in 2. On the same structures the error was 0.26 eV (30%) in HSE06-D3(BJ), 0.28 eV (33%) in rev-vdW-DF2, 0.48 eV (56%) in RPBE. Of 5 differences over 0.3 eV between those cases, r²SCAN+rVV10 had the right sign in 3, and was off by 0.45 eV (55%) on average. One reference was measured in supercritical CO₂, and one is our slope through two measured rates. No barrier of a metal precursor, or on a nitride, was checked. As a rough test of energies, one molecule's ligand exchanges in r²SCAN+rVV10 released this share of a whole cycle's measured heat, which includes the film's condensation: 72% for Al₂O₃. These checks, and any counts of repeated searches, are from calculations in our DFT code, another code. On our DFT code's structures for 81 cases, VASP's barriers and energies differed from that code's by a mean 0.016 eV in r²SCAN+rVV10 (1.4% of their mean size), by 0.009 eV or less in HSE06-D3(BJ) and RPBE (under 1%), and by 0.031 eV in rev-vdW-DF2 (3%). In the 38 quickest of 64 cases that were repeated whole, r²SCAN+rVV10's values differed by a median 0.013 eV (1%). But three of those searches ended with another path or site, and had values up to fourfold, or 1.5 eV, apart.", "In 97 random steps of this kind, searched with one potential, a second search with twice the tries found a path more than 0.1 eV lower, or one with no barrier, in 16, where barriers averaged 0.9 eV. Three slower ones hadn't ended, and neither search can find a mechanism that wasn't among its routes.", "In our DFT code, a finer k-mesh moved barriers and reaction energies by under 0.01 eV on average (under 1%), and by 0.17 eV at most.", "Energies are electronic ones, extrapolated to no smearing, with no zero-point, thermal or entropy terms and no spin–orbit coupling. They hold for this slab and coverage, and the slab's size wasn't varied for this case."], "doubts": ["Some of these results are doubtful; see the notes after them."], "reacting_bonds": {"site_and_mechanism": "at the grafted W, with the molecule's hydrogen going straight to the F", "bonds_to_form": ["W159–N165"], "bonds_to_break": ["N165–H167", "W159–F162"], "pairs_that_the_search_drew_together": ["H167–F162"]}, "outcome": "One saddle was found on the path. The path's largest rise is from the adsorbed complex to the products apart.", "values": [{"quantity": "barrier", "definition": "The energy of the saddle less that of the adsorbed complex. The path itself starts 0.05 eV above the latter, and no barrier between those two was calculated.", "eV": {"r²SCAN+rVV10": 0.85, "HSE06-D3(BJ)": 0.73, "rev-vdW-DF2": 0.75, "RPBE": 0.67}, "agreement": "The slab's 3 methods with dispersion span 0.12 eV, or 14% of r²SCAN+rVV10's value.", "zero_point_term_to_add_eV": {"r²SCAN+rVV10": -0.07}}, {"quantity": "saddle's energy from the gas", "definition": "The energy of the saddle less that of the reactants apart. It's negative where the saddle lies below the gas's level.", "eV": {"r²SCAN+rVV10": 0.05, "HSE06-D3(BJ)": 0.16, "rev-vdW-DF2": 0.11, "RPBE": 0.91}, "agreement": "The slab's 3 methods with dispersion agree on the sign, and span 0.11 eV. RPBE, without dispersion, has the same sign as r²SCAN+rVV10.", "zero_point_term_to_add_eV": {"r²SCAN+rVV10": 0.06}}, {"quantity": "reverse barrier", "definition": "The energy of the saddle less that of the path's end.", "eV": {"r²SCAN+rVV10": 0.33, "HSE06-D3(BJ)": 0.37, "rev-vdW-DF2": 0.35, "RPBE": 0.43}, "agreement": "The slab's 3 methods with dispersion span 0.04 eV, or 12% of r²SCAN+rVV10's value.", "zero_point_term_to_add_eV": {"r²SCAN+rVV10": 0.03}}, {"quantity": "largest rise", "definition": "Each method's own largest rise from one state to a later one, between the reactants and the products, among the states that it calculated. In r²SCAN+rVV10 it's from the adsorbed complex to the products apart.", "eV": {"r²SCAN+rVV10": 1.1, "HSE06-D3(BJ)": 0.81, "rev-vdW-DF2": 0.88, "RPBE": 0.91}, "agreement": "The slab's 3 methods with dispersion span 0.29 eV, or 26% of r²SCAN+rVV10's value.", "zero_point_term_to_add_eV": {"r²SCAN+rVV10": -0.18}}, {"quantity": "adsorption energy", "definition": "The energy of the adsorbed complex less that of the reactants apart. It's negative where the gas binds, before it reacts. Only places near the reacting sites were searched.", "eV": {"r²SCAN+rVV10": -0.8, "HSE06-D3(BJ)": -0.57, "rev-vdW-DF2": -0.64, "RPBE": 0.24}, "agreement": "The slab's 3 methods with dispersion agree on the sign, and span 0.23 eV, or 29% of r²SCAN+rVV10's value. RPBE, without dispersion, has the opposite sign to r²SCAN+rVV10.", "zero_point_term_to_add_eV": {"r²SCAN+rVV10": 0.13}}, {"quantity": "reaction energy", "definition": "The energy of the products apart less that of the reactants apart. It's negative where the step releases energy. The surface after was relaxed from this path's end, and may not be in its lowest form.", "eV": {"r²SCAN+rVV10": 0.3, "HSE06-D3(BJ)": 0.24, "rev-vdW-DF2": 0.24, "RPBE": 0.63}, "agreement": "The slab's 3 methods with dispersion agree on the sign, and span 0.06 eV, or 20% of r²SCAN+rVV10's value. RPBE, without dispersion, has the same sign as r²SCAN+rVV10.", "zero_point_term_to_add_eV": {"r²SCAN+rVV10": -0.05}}, {"quantity": "reaction energy before anything leaves", "definition": "The energy of the path's end less that of the reactants apart.", "eV": {"r²SCAN+rVV10": -0.28, "HSE06-D3(BJ)": -0.21, "rev-vdW-DF2": -0.24, "RPBE": 0.49}, "agreement": "The slab's 3 methods with dispersion agree on the sign, and span 0.07 eV, or 25% of r²SCAN+rVV10's value. RPBE, without dispersion, has the opposite sign to r²SCAN+rVV10.", "zero_point_term_to_add_eV": {"r²SCAN+rVV10": 0.03}}, {"quantity": "desorption energy of what leaves", "definition": "The energy of the products apart less that of the path's end. It includes the surface's relaxation afterwards, and no barrier to it was searched for.", "eV": {"r²SCAN+rVV10": 0.57, "HSE06-D3(BJ)": 0.45, "rev-vdW-DF2": 0.48, "RPBE": 0.14}, "agreement": "The slab's 3 methods with dispersion agree on the sign, and span 0.12 eV, or 21% of r²SCAN+rVV10's value. RPBE, without dispersion, has the same sign as r²SCAN+rVV10.", "zero_point_term_to_add_eV": {"r²SCAN+rVV10": -0.08}}], "rate_constants": {"about": "log₁₀ of rates in s⁻¹ over one saddle at one site, by harmonic transition-state theory. Each takes its method's energies, and r²SCAN+rVV10's quantum vibrations of the atoms that the zero-point terms cover, with those under 50 cm⁻¹ raised to that. The spread is that of the methods with dispersion. It isn't the whole error, since tunnelling, other paths, anharmonic motion and the other atoms' entropy are left out. None is given where a barrier is too low for the theory, or from a molecule that the method binds by under 3kT. They haven't been checked against measurements, and aren't rates of growth or etching.", "tables": [{"of": "From the gas over the saddle. It's for a free site and an ideal gas at 1 Torr, and holds while adsorbed molecules mostly desorb again. None is given where they would mostly fill the site. The products lie above this saddle, so the whole step can be far slower.", "rates": [{"celsius": 100, "log10_per_second": {"r²SCAN+rVV10": -1.1, "HSE06-D3(BJ)": -2.6, "rev-vdW-DF2": -1.9, "RPBE": -12.8}, "spread_in_decades": 1.5}, {"celsius": 200, "log10_per_second": {"r²SCAN+rVV10": -0.8, "HSE06-D3(BJ)": -2.0, "rev-vdW-DF2": -1.4, "RPBE": -10.0}, "spread_in_decades": 1.2}, {"celsius": 300, "log10_per_second": {"r²SCAN+rVV10": -0.6, "HSE06-D3(BJ)": -1.6, "rev-vdW-DF2": -1.1, "RPBE": -8.2}, "spread_in_decades": 1.0}, {"celsius": 400, "log10_per_second": {"r²SCAN+rVV10": -0.5, "HSE06-D3(BJ)": -1.3, "rev-vdW-DF2": -0.9, "RPBE": -6.9}, "spread_in_decades": 0.8}]}, {"of": "From the adsorbed complex over the saddle. The molecule can desorb instead, so this doesn't rank gases by how readily they react. The products lie above this saddle, so the whole step can be far slower.", "rates": [{"celsius": 100, "log10_per_second": {"r²SCAN+rVV10": 2.0, "HSE06-D3(BJ)": 3.8, "rev-vdW-DF2": 3.5, "RPBE": null}, "spread_in_decades": 1.8}, {"celsius": 200, "log10_per_second": {"r²SCAN+rVV10": 4.3, "HSE06-D3(BJ)": 5.7, "rev-vdW-DF2": 5.5, "RPBE": null}, "spread_in_decades": 1.4}, {"celsius": 300, "log10_per_second": {"r²SCAN+rVV10": 5.8, "HSE06-D3(BJ)": 6.9, "rev-vdW-DF2": 6.8, "RPBE": null}, "spread_in_decades": 1.1}, {"celsius": 400, "log10_per_second": {"r²SCAN+rVV10": 6.9, "HSE06-D3(BJ)": 7.8, "rev-vdW-DF2": 7.7, "RPBE": null}, "spread_in_decades": 0.9}]}, {"of": "Backwards from the path's end over the saddle. The molecule can desorb instead, so this doesn't rank gases by how readily they react.", "rates": [{"celsius": 100, "log10_per_second": {"r²SCAN+rVV10": 7.3, "HSE06-D3(BJ)": 6.8, "rev-vdW-DF2": 7.0, "RPBE": null}, "spread_in_decades": 0.5}, {"celsius": 200, "log10_per_second": {"r²SCAN+rVV10": 8.3, "HSE06-D3(BJ)": 7.9, "rev-vdW-DF2": 8.1, "RPBE": null}, "spread_in_decades": 0.4}, {"celsius": 300, "log10_per_second": {"r²SCAN+rVV10": 9.0, "HSE06-D3(BJ)": 8.6, "rev-vdW-DF2": 8.8, "RPBE": null}, "spread_in_decades": 0.4}, {"celsius": 400, "log10_per_second": {"r²SCAN+rVV10": 9.4, "HSE06-D3(BJ)": 9.1, "rev-vdW-DF2": 9.3, "RPBE": null}, "spread_in_decades": 0.3}]}]}, "notes": ["A separate search over sites and conformers found no product of this equation alone that lies more than 0.05 eV below this path's.", "The first search's path had its top at +0.05 eV from the reactants apart in r²SCAN+rVV10, and a saddle at which none of the step's bonds was clearly changing. So the search was repeated from another seed. That gave a path whose saddles and end reach +0.05 eV, and whose last energy, with any further reactions, is +0.30 eV. It was less sound or not clearly better, so this record gives the first. The first's last energy is +0.30 eV.", "HSE06-D3(BJ)'s exact exchange is on VASP's coarser grid (PRECFOCK = Fast). "], "states": {"about": "All of these are r²SCAN+rVV10's, unless a key names another method. An atom's number is its place in the cell, and a bonded neighbour is any atom within about 1.3 times the sum of the covalent radii, which at a saddle can be a mere contact. Energies count from the surface before the step, with any arriving gas far away. An imaginary wavenumber is from DFT's curvature along a direction that the optimiser's model gave, so its size is roughly a lower limit. Stiff vibrations are the harmonic ones above 1300 cm⁻¹, of the atoms around the reacting bonds alone. A slab's gap and edges are those of the whole thin slab at its k-points, surface states and underside included, so they aren't the material's own. Where a molecule has no bound empty level, its LUMO is a state of its box. The dipole is the whole cell's, and is positive where its positive end is on top. Bader's charges are from VASP's smooth valence density, in basins that critic2 found, and in tests lay up to 0.23 e from those of our DFT code (about 6% of Si's, and 10% of H's). ", "in_order": [{"state": "the surface before the step", "is": "a minimum", "lengths_Å": {"W159–F162": 1.9}, "bonded_neighbours_Å": {"W159": "N134 1.79, F161 1.88, F162 1.90, F163 1.90, F164 1.90, F160 1.92", "F162": "W159 1.90"}, "bader_charges_e": {"W159": 3.2, "F162": -0.67}, "gap_eV": {"r²SCAN+rVV10": 2.45, "HSE06-D3(BJ)": 3.44}, "band_edges_from_the_vacuum_eV": {"r²SCAN+rVV10": {"highest_filled": -6.19, "lowest_empty": -3.73}, "HSE06-D3(BJ)": {"highest_filled": -6.82, "lowest_empty": -3.38}}, "dipole_e_Å": -0.86}, {"state": "the arriving gas", "is": "a molecule of N₂H₄", "lengths_Å": {"N165–H167": 1.02}, "stiff_vibrations_per_cm": [1328, 1666, 1680, 3418, 3430, 3524, 3530], "bonded_neighbours_Å": {"N165": "H168 1.01, H167 1.02, N166 1.43", "H167": "N165 1.02"}, "bader_charges_e": {"N165": -0.81, "H167": 0.4}, "homo_lumo_gap_eV": {"r²SCAN+rVV10": 5.76, "HSE06-D3(BJ)": 6.31}}, {"state": "the adsorbed complex", "is": "a minimum off the path, the lowest that was found with the gas whole, which may lie at another site", "energy_eV": -0.8, "lengths_Å": {"N165–H167": 1.02, "N165–W159": 2.33, "H169–F162": 1.85}, "stiff_vibrations_per_cm": [1307, 1369, 1616, 1632, 3411, 3420, 3499, 3515], "bonded_neighbours_Å": {"W159": "N134 1.79, N165 2.33, F164 1.92, F160 1.94, F163 1.94, F161 1.96, F162 1.96", "F162": "W159 1.96", "N165": "H167 1.02, H168 1.02, N166 1.44, W159 2.33", "H167": "N165 1.02", "H169": "N166 1.02"}, "bader_charges_e": {"W159": 3.13, "F162": -0.7, "N165": -0.82, "H167": 0.47, "H169": 0.49, "sum over the atoms from the gas": 0.19}, "gap_eV": {"r²SCAN+rVV10": 3.28, "HSE06-D3(BJ)": 4.21}, "dipole_e_Å": -0.31}, {"state": "the path's start", "is": "a minimum", "energy_eV": -0.76, "lengths_Å": {"W159–N165": 2.31, "N165–H167": 1.02, "W159–F162": 2.01, "H167–F162": 2.15}}, {"state": "the saddle", "is": "a saddle", "energy_eV": 0.05, "lengths_Å": {"W159–N165": 2.15, "N165–H167": 1.09, "W159–F162": 3.2, "H167–F162": 1.47}, "angles_deg": {"H167–N165–W159": 98, "F162–W159–N165": 51}, "stiff_vibrations_per_cm": [1336, 1433, 1626, 1672, 2468, 3378, 3408, 3505], "bonded_neighbours_Å": {"W159": "N134 1.77, N165 2.15, F161 1.88, F163 1.89, F164 1.91, F160 1.92", "F162": "none", "N165": "H168 1.02, H167 1.09, N166 1.43, W159 2.15", "H167": "N165 1.09"}, "bader_charges_e": {"W159": 3.05, "F162": -0.81, "N165": -0.95, "H167": 0.59}, "gap_eV": {"r²SCAN+rVV10": 2.12, "HSE06-D3(BJ)": 3.1}, "dipole_e_Å": -0.48}, {"state": "the path's end", "is": "a minimum", "energy_eV": -0.28, "lengths_Å": {"W159–N165": 2.0, "N165–H167": 1.7, "W159–F162": 3.54, "H167–F162": 0.97}, "stiff_vibrations_per_cm": [1501, 1632, 2972, 3371, 3408, 3506], "bonded_neighbours_Å": {"W159": "N134 1.79, N165 2.00, F161 1.90, F164 1.91, F163 1.93, F160 1.94", "F162": "H167 0.97", "N165": "H168 1.02, N166 1.42, W159 2.00", "H167": "F162 0.97"}, "bader_charges_e": {"W159": 3.03, "F162": -0.81, "N165": -0.91, "H167": 0.74}, "gap_eV": {"r²SCAN+rVV10": 2.99, "HSE06-D3(BJ)": 3.88}, "dipole_e_Å": -0.66}, {"state": "the surface after the step", "is": "a minimum", "lengths_Å": {"W159–N165": 1.96}, "stiff_vibrations_per_cm": [1505, 1631, 3399, 3426, 3502], "bonded_neighbours_Å": {"W159": "N134 1.80, N165 1.96, F161 1.92, F164 1.93, F160 1.94, F163 1.96", "N165": "H168 1.02, N166 1.40, W159 1.96"}, "bader_charges_e": {"W159": 3.01, "N165": -0.84}, "gap_eV": {"r²SCAN+rVV10": 3.01, "HSE06-D3(BJ)": 3.94}, "band_edges_from_the_vacuum_eV": {"r²SCAN+rVV10": {"highest_filled": -5.54, "lowest_empty": -2.53}, "HSE06-D3(BJ)": {"highest_filled": -6.19, "lowest_empty": -2.25}}, "dipole_e_Å": -0.67}, {"state": "the leaving gas", "is": "a molecule of HF", "lengths_Å": {"H167–F162": 0.92}, "stiff_vibrations_per_cm": [4058], "bonded_neighbours_Å": {"F162": "H167 0.92", "H167": "F162 0.92"}, "bader_charges_e": {"F162": -0.77, "H167": 0.77}, "homo_lumo_gap_eV": {"r²SCAN+rVV10": 9.71, "HSE06-D3(BJ)": 10.73}}]}, "structures": {"about": "Positions in Å of the reacting groups and the atoms that hold them, with the vacuum along +z. The slab is periodic in its plane, so two bonded atoms may be printed a cell apart. The minima and saddles are r²SCAN+rVV10's.", "the path's start": "N134 1.96 8.90 14.38; W159 1.64 8.61 16.12; F160 1.23 8.86 17.99; F161 0.03 7.57 16.00; F162 0.12 9.92 15.92; F163 2.22 6.77 16.11; F164 3.48 8.66 16.68; N165 2.18 10.82 16.53; N166 3.47 11.21 17.03; H167 1.44 11.01 17.20; H168 1.98 11.36 15.69; H169 3.91 10.34 17.34; H170 3.34 11.81 17.84", "the saddle": "N134 1.96 8.89 14.38; W159 2.06 8.55 16.12; F160 1.68 8.87 17.97; F161 0.38 7.70 16.20; F162 -0.43 10.51 15.65; F163 2.79 6.80 16.13; F164 3.89 8.96 16.44; N165 1.96 10.69 16.28; N166 2.59 11.40 17.35; H167 0.88 10.80 16.23; H168 2.26 11.13 15.40; H169 3.49 10.93 17.50; H170 2.05 11.18 18.18", "the path's end": "N134 1.93 8.88 14.37; W159 2.29 8.62 16.10; F160 2.59 8.86 18.00; F161 0.54 8.06 16.59; F162 -0.61 10.66 16.11; F163 2.68 6.73 16.10; F164 4.19 8.79 15.92; N165 2.02 10.60 16.28; N166 2.47 11.46 17.31; H167 0.33 10.49 16.29; H168 2.00 11.14 15.41; H169 2.62 10.87 18.13; H170 1.74 12.13 17.52"}, "notes_on_the_results": {"doubts": ["At the saddle none of the step's own bonds is clearly forming or breaking: each is either well beyond a bond's length or little changed by the unstable mode, in which F160 moves most. So it's either a very loose saddle or that of another motion on the way, such as a group's turning. Values that rest on it are this path's, and a better path may lie lower."]}, "run_times": ["search for the lowest product with the learned potential PET-MAD and D3(BJ), 2 runs (166 to 170 atoms): 656 to 1,120 s each on 16 vCPUs (AMD EPYC, Intel Xeon).", "first guesses at the step's saddles with the learned potential PET-MAD and D3(BJ), 3 runs (166 to 170 atoms): 801 to 978 s each on 16 vCPUs (AMD EPYC).", "relaxations with a learned potential, and not DFT, 4 runs (164 to 170 atoms): 53 to 82 s each on one shared H100.", "checks of the proposed structures with the learned potential PET-MAD and D3(BJ), 4 runs (166 to 170 atoms): 81 to 721 s each on 8 vCPUs (AMD EPYC, Intel Xeon).", "r²SCAN+rVV10 relaxation in VASP, with the learned potential PET-MAD choosing the steps (159 atoms): 1,488 s on 16 vCPUs (AMD EPYC).", "r²SCAN+rVV10 single point in VASP, after a rough start in RPBE, 25 runs (159 to 170 atoms): 540 to 1,229 s each on 32 vCPUs (AMD EPYC, Intel Xeon).", "r²SCAN+rVV10 relaxation of a molecule in VASP, with the learned potential PET-MAD choosing the steps, 4 runs (2 to 7 atoms): 62 to 1,359 s each on 8 vCPUs (AMD EPYC, Intel Xeon).", "r²SCAN+rVV10 single point of a molecule in VASP, after a rough start in RPBE, 4 runs (2 to 7 atoms): 85 to 162 s each on 8 vCPUs (AMD EPYC).", "r²SCAN+rVV10 relaxation in VASP, with the learned potential PET-MAD choosing the steps, 18 runs (164 to 170 atoms): 411 to 1,653 s each on 32 vCPUs (AMD EPYC, Intel Xeon).", "search for the step's paths with the learned potential PET-MAD and D3(BJ), 2 runs (170 atoms): 14,162 to 19,289 s each on 16 vCPUs (AMD EPYC).", "searches for saddles and their ends with a learned potential, and not DFT, 6 runs (170 atoms): 23 to 512 s each on one shared H100.", "turning groups about their bonds, with no energies, 2 runs: 3 to 5 s each on 4 vCPUs (AMD EPYC).", "r²SCAN+rVV10 search for saddles and their ends in VASP, with the learned potential PET-MAD choosing the steps, 2 runs (170 atoms): 7,601 to 13,205 s each on 32 vCPUs (AMD EPYC).", "rev-vdW-DF2 single point of a molecule in VASP, after a rough start in RPBE, 3 runs (2 to 6 atoms): 38 to 51 s each on 8 vCPUs (AMD EPYC).", "RPBE single point of a molecule in VASP, after a rough start in RPBE, 3 runs (2 to 6 atoms): 21 to 26 s each on 8 vCPUs (AMD EPYC).", "HSE06-D3(BJ) single point of a molecule in VASP, after a rough start in RPBE, 3 runs (2 to 6 atoms): 31 to 35 s each on 8 vCPUs (AMD EPYC).", "rev-vdW-DF2 single point in VASP, after a rough start in RPBE, 8 runs (164 to 170 atoms): 581 to 1,195 s each on 16 vCPUs (AMD EPYC, Intel Xeon).", "RPBE single point in VASP, after a rough start in RPBE, 8 runs (164 to 170 atoms): 511 to 889 s each on 16 vCPUs (AMD EPYC, Intel Xeon).", "HSE06-D3(BJ) single point in VASP, after a rough start in RPBE, 8 runs (164 to 170 atoms): 612 to 6,653 s each on 32 vCPUs (AMD EPYC, Intel Xeon).", "r²SCAN+rVV10 force constants by finite differences in VASP, 8 runs (164 to 170 atoms): 5,529 to 15,713 s each on 32 vCPUs (AMD EPYC, Intel Xeon).", "r²SCAN+rVV10 force constants by finite differences in VASP, 3 runs (2 to 6 atoms): 277 to 969 s each on 8 vCPUs (AMD EPYC)."]}